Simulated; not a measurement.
{"stack_from_the_bottom_up": "Ti-terminated TiN(111) | Al3Sc(111)", "subject": "The electrical resistance and the adhesion of a clean, sharp join of two conductors, as at the floor of a via in a chip's wiring.", "series": ["Sharp joins of Al3Sc and TiN (what changes is their faces or their orientation, and with those the strains of the match)", "Sharp joins with Ti-terminated TiN(111) (what changes is the other conductor, and with it the match of the lattices)", "Sharp joins with Al3Sc(111) (what changes is the other conductor, and with it the match of the lattices)"], "method": {"structure": "Plane-wave PAW r²SCAN in our DFT code, at 0 K, with a smooth cutoff centred on 510 eV and no spin–orbit coupling. The slab has 56 atoms and 30 Å², with vacuum beyond it and a dipole correction. Its crystals share one plane lattice, at which each bulk was relaxed along the normal. Each lead's outer planes keep that bulk's spacing, and the upper ones move as one block. The rest was relaxed with 28 k-points in the plane and 0.2 eV of Gaussian smearing, with spin. The candidate forms were ranked without spin, and only the lowest few were tried with it.", "search": "The learned potentials PET-MAD-XS and PET-MAD proposed forms, in 360 relaxations and short anneals. Those varied each crystal's translation and twin, and the number of each lead's atoms at its face (by whole formula units), which come from or go to its bulk. 2 of 2 independent searches ended within 0.01 J/m² of PET-MAD's lowest. r²SCAN relaxed 4 forms, and the lowest that kept both leads' crystals whole is given. The faces, their terminations and orientation, and the repeat were chosen, and not searched. The interfaces were kept sharp, so mixing and reaction weren't tried.", "resistance": "Landauer transmission at zero bias between two semi-infinite perfect crystals, from plane-wave PAW DFT in our DFT code, in r²SCAN, PBEsol and LAK (the meta-GGA of Lebeda, Aschebrock and Kümmel), all on one structure. The junction's potential comes from a slab of 104 atoms, with about 15 Å or more of each crystal, k-points that span 38 Å or more, a Gaussian smearing of 0.1 eV and no search for lower electronic states. Each crystal's potential comes from a bulk run of its own. The plane waves fade out smoothly around 510 eV in r²SCAN, 480 eV in PBEsol and 570 eV in LAK. The conductance per area, G, is averaged over the electrons' energies at 300 K, with the atoms at rest, and is summed over 164 inequivalent k-points in r²SCAN, on a fixed mesh of 18×18. With G₁ and G₂ the perfect crystals' ballistic conductances, the specific resistance is 1/G − (1/G₁ + 1/G₂)/2, a formula that takes the arriving electrons' directions to be randomised. 1 fΩ m² is 10⁻¹⁵ Ω m².", "adhesion": "The work of adhesion parts two materials. A bare lead is left with a perfect, pure face, for which any atoms come from or go to its bulk. Each half keeps the stack's plane lattice, and was shaken and relaxed by r²SCAN, with no search for reconstructions. The energies are single points with 52 k-points and 0.15 eV of smearing, extrapolated to none, each with a search for lower electronic states, which tries other magnetic orders in r²SCAN only. PBEsol and RPBE use r²SCAN's structures, scaled evenly to their own mean volume of the two leads."}, "checks_and_errors": {"resistance": "This method missed its lab check. On sharp joins of 27 pairs of elemental metals, the main method differed from the resistances measured in cold, mostly sputtered multilayers by a factor of 1.8 on average, with 16 too high, and several off by over threefold. A magnet counted by a quarter of the sum of its two spins' resistances. Without the 4 pairs that mix most in those samples the mean factor was 1.6. Where two pairs' measurements differ by over 75%, it ordered them rightly 83% of the time. Through a layer of h-BN it was many orders of magnitude under the one measurement, whose transferred sheet may not have been in clean contact. We found no usable measurement for a conducting liner, a residue or a compound's join. As a second code, SIESTA with TBtrans repeated 88 of our smaller junctions in PBEsol, on the same structures and by the same formula. Of those, 53 had a liner or residue, and 81 were drawn at random. It gave no result on 2 more. It hadn't finished 2 more. Our DFT code's whole resistance differed from SIESTA's by a median 1.9%, and by at most 17%.", "adhesion": "Works of adhesion missed our lab check, on 12 similar pairs, nearly all with Cu. Clean cells at 0 K differed from the measurements, most of which were made hot, by 99% of their size on average (10 too high).", "our_tests_of_these_stacks": "In 12 stacks, longer leads with refined k-points moved the resistance by under 4%, but by 9% through graphene. In eight, denser k-points moved the work by under 1%. Relaxing 4 Å more of each lead moved the work by up to 3%, and the resistance by up to 4% in six joins and by 5, 9 and 21% through three crystalline films. In 12 joins drawn at random, a search of twice the effort from another seed found a form over 0.01 J/m² lower once, by 0.02 J/m². Another orientation can change both values far more. ", "limits": "A real join is often rough, mixed or contaminated. A small repeat has no widely spaced misfit dislocations, and fixes the crystals' orientation and strain."}, "layers_in_r²SCAN": {"lower TiN": {"crystal": "rock salt", "surface_cells": 4, "principal_strains_in_the_plane_percent": [-1.7, -1.7], "strain_along_the_normal_percent": 1.1}, "upper Al3Sc": {"crystal": "L12", "surface_cells": 1, "principal_strains_in_the_plane_percent": [1.8, 1.8], "strain_along_the_normal_percent": -0.7, "least_angle_between_its_closest_rows_of_metal_atoms_and_those_of_the_crystal_below_deg": 0}, "atoms_added_to_the_lower_and_the_upper_lead's_perfect_face": [0, 0]}, "resistance": {"by_method": {"r²SCAN": {"specific_resistance_fOhm_m2": 3.35, "conductance_per_fOhm_m2": 0.2155, "perfect_crystal's_ballistic_conductance_per_fOhm_m2": {"lower TiN": 1.32, "upper Al3Sc": 0.548}, "percent_of_channels_reflected": {"lower TiN": 83.7, "upper Al3Sc": 60.7}, "percent_that_must_reflect_for_want_of_a_channel_at_the_same_wavevector_of_this_cell": {"lower TiN": 58.0, "upper Al3Sc": 0.0}, "change_in_the_resistance_on_every_other_k_point_percent": -2.9}, "PBEsol": {"specific_resistance_fOhm_m2": 3.88, "conductance_per_fOhm_m2": 0.1939, "perfect_crystal's_ballistic_conductance_per_fOhm_m2": {"lower TiN": 1.32, "upper Al3Sc": 0.555}, "percent_of_channels_reflected": {"lower TiN": 85.3, "upper Al3Sc": 65.1}, "percent_that_must_reflect_for_want_of_a_channel_at_the_same_wavevector_of_this_cell": {"lower TiN": 58.0, "upper Al3Sc": 1.0}, "change_in_the_resistance_on_every_other_k_point_percent": -2.6}, "LAK": {"specific_resistance_fOhm_m2": 3.02, "conductance_per_fOhm_m2": 0.2316, "perfect_crystal's_ballistic_conductance_per_fOhm_m2": {"lower TiN": 1.32, "upper Al3Sc": 0.544}, "percent_of_channels_reflected": {"lower TiN": 82.5, "upper Al3Sc": 57.5}, "percent_that_must_reflect_for_want_of_a_channel_at_the_same_wavevector_of_this_cell": {"lower TiN": 59.0, "upper Al3Sc": 0.0}, "change_in_the_resistance_on_every_other_k_point_percent": -3.0}}, "range_across_methods_as_percent_of_their_mean": 25.1, "what_it_adds_to_a_via_of_10_by_10_nm_in_r²SCAN_ohm": 33.5, "specific_resistance_if_the_join_scattered_every_electron_at_random_from_r²SCAN's_leads_fOhm_m2": 1.29}, "adhesion": {"lower TiN | upper Al3Sc": {"work_of_adhesion_J_m2": {"r²SCAN": 3.92, "PBEsol": 4.05, "RPBE": 3.41}, "work_functions_of_the_parted_faces_in_r²SCAN_eV": {"lower half": 4.51, "upper half": 4.3}}}, "other_low_forms": [{"r²SCAN_energy_over_the_given_form_J_m2": 0.037, "r²SCAN_specific_resistance_fOhm_m2": 3.15}], "with_copper_for_comparison": {"Ti-terminated TiN(111) | Cu(111)": {"specific_resistance_fOhm_m2": {"r²SCAN": 1.45, "PBEsol": 1.51, "LAK": 1.43}, "work_of_adhesion_J_m2": {"r²SCAN": 3.71, "PBEsol": 3.91, "RPBE": 3.04}}, "Cu(111) | Al3Sc(111)": {"specific_resistance_fOhm_m2": {"r²SCAN": 1.59, "PBEsol": 1.6, "LAK": 1.6}, "work_of_adhesion_J_m2": {"r²SCAN": 2.57, "PBEsol": 2.73, "RPBE": 1.98}}}, "bonds_and_charges_in_r²SCAN": {"lower TiN | upper Al3Sc": {"spacing_of_the_two_first_layers_A": 2.31, "their_ranges_of_heights_A": [0.09, 0.18], "pairs_of_the_two_materials": {"N-Al": {"shortest_A": 3.8}, "Ti-Al": {"shortest_A": 2.81, "within_3.19_A": {"per_nm2": 30.0, "mean_A": 2.82}}, "Ti-Sc": {"shortest_A": 3.0, "within_3.48_A": {"per_nm2": 10.0, "mean_A": 3.0}}}, "atoms_at_the_interface": {"lower TiN": {"Ti": {"atoms": 4, "mean_hirshfeld_moment_muB": 0.04}}, "upper Al3Sc": {"Sc": {"atoms": 1, "mean_hirshfeld_moment_muB": 0.01}, "Al": {"atoms": 3, "mean_hirshfeld_moment_muB": 0.0}}}}, "the leads' deeper relaxed planes": {"lower TiN": {"N": {"atoms": 8, "mean_hirshfeld_moment_muB": 0.01}, "Ti": {"atoms": 8, "mean_hirshfeld_moment_muB": 0.06}}, "upper Al3Sc": {"Sc": {"atoms": 2, "mean_hirshfeld_moment_muB": 0.0}, "Al": {"atoms": 6, "mean_hirshfeld_moment_muB": 0.0}}}}, "notes": ["r²SCAN found moments of up to 1.0 μB in the stack and 1.0 μB in the lower half, counting the slab's far faces.", "PBEsol found moments of up to 0.8 μB in the stack and 0.8 μB in the lower half, counting the slab's far faces.", "RPBE found moments of up to 0.9 μB in the stack and 0.9 μB in the lower half, counting the slab's far faces."], "structure": {"about": "The relaxed slab. Its first 16 atoms and its next 8 are perfect crystal, which the lower and the upper lead continue.", "cell_A": [[5.8823, 0.0, 0.0], [-2.9411, 5.0942, 0.0], [0.0, 0.0, 35.0]], "atoms_A": [["N", 1.471, 2.547, 10.207], ["N", 2.941, 0.0, 10.207], ["N", -1.471, 2.547, 10.207], ["N", 0.0, 0.0, 10.207], ["Ti", 0.0, 1.698, 8.971], ["Ti", -1.471, 4.245, 8.971], ["Ti", 2.941, 1.698, 8.971], ["Ti", 1.471, 4.245, 8.971], ["N", 0.0, 3.396, 7.736], ["N", 1.471, 0.849, 7.736], ["N", 2.941, 3.396, 7.736], ["N", 4.412, 0.849, 7.736], ["Ti", -1.471, 2.547, 6.5], ["Ti", 0.0, 0.0, 6.5], ["Ti", 1.471, 2.547, 6.5], ["Ti", 2.941, 0.0, 6.5], ["Sc", 1.475, 2.545, 25.767], ["Al", 2.945, -0.002, 25.767], ["Al", 0.004, -0.002, 25.767], ["Al", -1.466, 2.545, 25.767], ["Sc", -1.466, 4.243, 28.11], ["Al", 0.004, 1.696, 28.11], ["Al", 2.945, 1.696, 28.11], ["Al", 1.475, 4.243, 28.11], ["Ti", 1.472, 4.251, 16.325], ["Ti", 2.947, 1.696, 16.325], ["Ti", -1.47, 4.246, 16.416], ["Ti", -0.004, 1.696, 16.326], ["N", 4.412, 0.849, 15.176], ["N", 2.95, 3.401, 15.18], ["N", 1.471, 0.839, 15.18], ["N", -0.008, 3.401, 15.18], ["Ti", 2.941, 0.0, 13.947], ["Ti", 1.471, 2.547, 13.939], ["Ti", 0.001, 0.0, 13.947], ["Ti", -1.47, 2.547, 13.947], ["N", 2.941, 1.698, 12.696], ["N", 1.471, 4.245, 12.696], ["N", 0.0, 1.698, 12.696], ["N", -1.47, 4.245, 12.697], ["Ti", 1.471, 0.851, 11.452], ["Ti", 0.002, 3.395, 11.452], ["Ti", 4.412, 0.849, 11.449], ["Ti", 2.939, 3.395, 11.452], ["Sc", 1.472, 2.547, 18.792], ["Al", 2.997, 0.032, 18.608], ["Al", 5.829, 0.031, 18.609], ["Al", 4.413, 2.484, 18.609], ["Sc", -1.467, 4.244, 21.029], ["Al", -0.022, 1.683, 21.051], ["Al", 2.97, 1.682, 21.049], ["Al", 1.474, 4.274, 21.052], ["Sc", 4.415, 0.848, 23.392], ["Al", 2.948, 3.396, 23.411], ["Al", 0.0, 3.396, 23.41], ["Al", 1.474, 0.844, 23.41]]}, "run_times": ["r²SCAN relaxation of a bulk crystal, in our DFT code (2 atoms): 5 s on 8 vCPUs (AMD EPYC).", "r²SCAN relaxation of a bulk crystal, in our DFT code (4 atoms): 11 s on 16 vCPUs (AMD EPYC).", "r²SCAN relaxation of the bulk crystals on their common plane lattice, in our DFT code (4 atoms): 31 s on 16 vCPUs (AMD EPYC).", "search for the stack's forms with the learned potentials PET-MAD-XS and PET-MAD, 2 runs (56 atoms): 266 to 272 s each on 16 vCPUs (AMD EPYC).", "r²SCAN relaxation of the stack, in our DFT code, 6 runs (56 atoms): 176 to 277 s each on 16 vCPUs (AMD EPYC, AMD EPYC 9755, Intel Xeon, Intel Xeon 6975P-C).", "r²SCAN single point, in our DFT code, 7 runs (20 to 56 atoms): 113 to 2,539 s each on 16 vCPUs (AMD EPYC, Intel Xeon).", "r²SCAN relaxation of one of the parted halves, in our DFT code, 3 runs (20 to 36 atoms): 35 to 409 s each on 16 vCPUs (AMD EPYC, Intel Xeon).", "PBEsol relaxation of a bulk crystal, in our DFT code, 2 runs (2 to 4 atoms): 7 to 15 s each on 16 vCPUs (AMD EPYC).", "PBEsol single point, in our DFT code, 3 runs (20 to 56 atoms): 101 to 361 s each on 16 vCPUs (AMD EPYC, Intel Xeon).", "RPBE relaxation of a bulk crystal, in our DFT code, 2 runs (2 to 4 atoms): 6 to 18 s each on 16 vCPUs (AMD EPYC, Intel Xeon 6975P-C).", "RPBE single point, in our DFT code, 3 runs (20 to 56 atoms): 52 to 382 s each on 16 vCPUs (AMD EPYC, Intel Xeon).", "r²SCAN transmission in our DFT code, 2 runs (104 atoms): 36 s each on one H100.", "PBEsol transmission in our DFT code (104 atoms): 38 s on one H100.", "LAK transmission in our DFT code (104 atoms): 42 s on one H100."]}